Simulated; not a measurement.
{"formula": "NiIr3Sb12", "space_group": "R-3", "property": "orbital make-up of the electronic states", "method": {"name": "r²SCAN+rVV10, with Löwdin's projections of the states", "program": "our DFT code", "known_error": "In our tests on 61 crystals, our DFT code and VASP agreed within 0.05 eV on a centre and 1 point on a share nine times in ten, but another choice of orbitals often changes a share by 10 to 60% of itself, and typically moves a centre by 0.1 eV, or by 0.3 for an early metal's d and 0.7 for a metal's p."}, "notes": ["Our DFT code projects the states on free atoms' orbitals, made orthogonal by Löwdin's method, and our own script averages over energy, so counts and shares are approximate.", "A shell's centre is the mean energy of the middle 80% of its filled states, over all its element's atoms, and its marks are the means around their 10% and 90% points. Its count includes its share of the bonds, so a formally empty shell has one too.", "Energies are from the Fermi level, and states are counted down to −12 eV, or −17 for Sb 5s and Sb 5p. A shell may have gaps between its marks, so its centre is a mean and needn't be a level. Weight in a distant band can pull a mark far out, and the centre too.", "Densities of states are of both spins, and are converged to about 5%, except beside narrow peaks and in dips. Those at the Fermi level are averaged over about 0.1 eV, so beside a steep edge they take in its tail.", "The rest of the states lies in shells that aren't named, such as most elements' outer s, or in no orbital, as between the atoms. Most metals' empty p shells aren't projected on, so their neighbours' counts and shares take in part of that weight.", "These states are calculated without spin–orbit coupling, which would split Ir 5d and Sb 5p."], "values": {"filled_shells": {"Ni 3d": {"electrons_per_atom": 8.9, "centre_eV": -2.95, "lower_mark_eV": -4.2, "upper_mark_eV": -2.1}, "Ir 5d": {"electrons_per_atom": 8.1, "centre_eV": -3.75, "lower_mark_eV": -6.1, "upper_mark_eV": -2.1}, "Sb 5s": {"electrons_per_atom": 1.7, "centre_eV": -10.1, "lower_mark_eV": -12.4, "upper_mark_eV": -5.3}, "Sb 5p": {"electrons_per_atom": 3.3, "centre_eV": -3.95, "lower_mark_eV": -8.0, "upper_mark_eV": -1.6}}, "states_at_the_fermi_level_per_eV_per_atom": 0.28, "mean_states_per_eV_per_atom_in_ranges_from_the_fermi_level": {"−1.5 to 0 eV": 0.18, "−0.3 to 0 eV": 0.18, "0 to 0.3 eV": 0.36, "0 to 1.5 eV": 0.49}, "shares_at_the_fermi_level_percent": {"Sb 5p": 45, "Ni 3d": 17, "Ir 5d": 17, "Sb 5s": 15, "the rest": 5}, "states_at_the_fermi_level_per_eV_per_atom_of_its_element": {"Ni 3d": 0.77, "Ir 5d": 0.25, "Sb 5s": 0.057, "Sb 5p": 0.17}}, "structure": {"cell": {"a": 13.106, "c": 8.03}, "sites": [["Ni", "3a", 0, 0, 0], ["Ir", "9e", 0.5, 0, 0], ["Sb", "18f", 0.0098, 0.1725, 0.8325], ["Sb", "18f", 0.0561, 0.6042, 0.2916]], "relaxed_in": "r²SCAN+rVV10", "starting_structure": "a calculated one, made by putting other elements into a structure from the Materials Project or the Crystallography Open Database and relaxing it with the learned potential PET-OMat"}, "ground_state": {"method": "r²SCAN+rVV10", "program": "our DFT code", "energy_above_hull_meV_per_atom": 27, "magnetic_order": "none"}, "notes_on_the_results": {"notes": ["Within 1.5 eV of the Fermi level the density of states, per eV and atom and averaged over about 0.1 eV, is highest (0.70) at +0.50 eV. Within 1.5 eV of the Fermi level it is lowest (0.002) at −0.65 eV."]}, "run_times": {"this_property": ["Our DFT code, r²SCAN+rVV10 single point with density of states (16 atoms, 6×6×6 k-mesh, 10×10×10 k-mesh for the density of states): 79 s on 16 vCPUs (Intel Xeon)."]}}